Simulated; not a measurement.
{"material": "amorphous Si₇₈Al₂₂ oxynitride with 55% N", "nominal_atomic_percent": {"Al": 8.86, "N": 32.84, "O": 26.87, "Si": 31.42}, "how_its_cells_were_made": "The learned potential PET-MAD-S 1.6 cooled 6 melts of about 100 atoms (starting temperature 3600 to 4200 K) at 80 to 93 K/ps, with its pressure corrected to DFT's, to 45% of their starting temperature, and then to 300 K in a few ps. VASP, in r²SCAN+rVV10 without spin, then relaxed each glass's atoms and volume at 0 K. Springs kept the hot anions from pairing. So fast a quench leaves more disorder than a real glass has, and the composition may really crystallise or unmix.", "cell": "Number 5 of 6. One cell's values scatter about the glass's.", "atoms_in_the_cell": {"Al": 9, "N": 33, "O": 26, "Si": 31}, "structure": {"method": "A learned potential's quench, last relaxed in r²SCAN+rVV10 by our DFT code.", "cubic_cell_side_angstrom": 10.509, "positions_angstrom": {"Al": [[2.35, 9.0, 6.3], [4.3, 1.11, 6.7], [10.08, 7.42, 0.97], [0.15, 7.1, 4.26], [10.27, 3.27, 7.32], [2.99, 8.19, 3.58], [1.01, 0.75, 7.29], [7.44, 8.28, 7.47], [4.87, 1.76, 10.06]], "N": [[6.33, 2.06, 2.69], [9.36, 8.21, 4.91], [7.59, 10.07, 1.77], [4.04, 6.87, 6.77], [2.45, 4.64, 5.69], [8.22, 1.49, 4.89], [2.54, 0.35, 6.01], [1.52, 0.25, 9.01], [7.78, 5.82, 4.53], [1.44, 0.78, 1.29], [10.34, 6.49, 2.51], [6.4, 3.54, 5.1], [6.09, 8.0, 8.67], [3.04, 10.26, 3.26], [10.21, 9.28, 1.54], [9.88, 1.51, 7.27], [1.58, 6.46, 7.77], [8.75, 4.03, 6.51], [5.35, 0.8, 5.09], [6.67, 7.8, 5.91], [3.39, 9.54, 0.24], [5.67, 7.85, 0.91], [4.26, 0.87, 8.58], [3.76, 6.98, 9.66], [10.26, 4.01, 1.02], [8.32, 7.97, 0.15], [9.63, 1.62, 2.47], [1.89, 7.52, 5.01], [5.46, 3.52, 0.06], [8.36, 9.8, 6.99], [5.37, 9.99, 2.54], [4.32, 8.63, 4.75], [9.25, 7.4, 7.6]], "O": [[3.37, 4.59, 8.34], [9.76, 1.47, 10.41], [6.22, 4.68, 2.53], [1.55, 2.82, 7.28], [9.26, 3.96, 3.58], [3.16, 7.54, 2.0], [10.45, 5.61, 5.19], [3.92, 1.52, 1.05], [10.38, 4.64, 8.73], [0.63, 9.37, 6.77], [4.19, 2.81, 6.65], [6.37, 4.28, 7.92], [6.29, 0.96, 0.15], [6.91, 5.79, 10.0], [1.94, 5.2, 10.38], [5.11, 6.02, 4.47], [7.16, 1.9, 7.22], [0.63, 0.23, 3.92], [7.87, 3.2, 0.89], [7.12, 7.88, 3.24], [2.59, 2.29, 4.13], [0.31, 2.75, 4.94], [3.36, 9.0, 7.95], [0.18, 6.92, 9.95], [1.38, 4.38, 3.14], [1.37, 2.76, 9.86]], "Si": [[6.52, 1.92, 4.43], [4.45, 7.7, 8.25], [0.18, 0.25, 2.31], [2.14, 0.74, 4.38], [2.63, 5.85, 9.08], [2.41, 6.29, 6.21], [7.81, 7.54, 4.67], [0.71, 4.19, 10.15], [0.92, 1.23, 10.22], [6.46, 8.76, 2.11], [6.39, 3.39, 1.58], [9.32, 2.55, 1.07], [9.64, 8.74, 6.54], [5.13, 7.32, 5.48], [10.47, 4.82, 2.5], [1.71, 3.61, 4.51], [6.17, 4.51, 9.47], [8.43, 0.95, 6.65], [6.33, 4.99, 4.14], [3.94, 7.95, 0.63], [3.15, 10.24, 9.14], [10.45, 6.53, 8.41], [4.7, 10.13, 4.06], [2.94, 3.66, 7.05], [6.32, 0.67, 1.71], [6.75, 7.43, 10.17], [9.48, 2.26, 4.05], [7.15, 3.46, 6.69], [3.05, 0.24, 1.49], [8.72, 9.42, 0.83], [9.03, 4.9, 5.11]]}}, "density": {"method": "The volume that VASP's r²SCAN+rVV10 gave after the learned potential's quench.", "known_error": "It was 4% from the measured density (root mean square) in 45 oxide glasses and dense films.", "g_per_cm3": 2.85}, "thermal_conductivity": {"method": "Calculated by the harmonic theory of Allen and Feldman, in r²SCAN+rVV10 without spin, by our plane-wave PAW DFT code. That relaxed the cell's atoms again at its volume, to 0.003 eV/Å, and found its force constants by perturbation theory, at 500 eV and Γ. They were interpolated to 4×4×4 wavevectors, with the long-ranged forces of the Born charges. A mode's diffusivity sums its couplings to the others by the heat flux, and we gave that sum's delta function a Gaussian's standard deviation of 1.7 meV, which is four spacings of the lower half of the modes. The modes have Bose–Einstein statistics, and the structure is frozen at every temperature. Anharmonicity, the long free paths of sound waves, any electrons' heat and a film's interfaces are left out.", "known_error": "It usually reads low, and it failed its check on films. For about 55 bulk oxide glasses at room temperature, it gave a median 0.8 of the measured value, and 0.65 to 1.1 for eight in ten. About a quarter of those were measured as diffusivities, which we multiplied by our own heat capacities. For 19 oxide and nitride films the median was 0.8 too, but that range was 0.5 to 1.6, and it predicted the changes between one laboratory's films no better than assuming none. In–Zn and In–Ga–Zn oxides read 0.45 to 0.75, and no oxide of Hf or Zr could be checked. Other temperatures are nearly unchecked, and the cold values can be much lower still, as Si₃N₄'s was at 100 K.", "cautions": ["Some of these results are doubtful; see the notes after them."], "at_300_k_w_per_m_k": 1.18, "along_x_y_and_z_at_300_k_w_per_m_k": [1.08, 1.21, 1.26], "by_temperature_w_per_m_k": {"100 K": 0.462, "150 K": 0.726, "200 K": 0.924, "250 K": 1.07, "300 K": 1.18, "400 K": 1.33, "500 K": 1.42, "600 K": 1.48}, "notes_on_the_results": {"cautions": ["In this cell, halving or doubling the Gaussian changes the value at 100 K by 11%."]}}, "dielectric_response": {"method": "Perturbation theory in r²SCAN+rVV10 by our DFT code, on a shifted 2×2×2 mesh, with the ions' part from the harmonic modes at Γ. One soft mode can dominate that part in a cell.", "known_error": "These weren't themselves checked against measurements. In 356 oxide cells both constants were a median 2% above those of a method in VASP, whose static constant erred by about 25% against measured oxides. That one was 1.6 to 1.8 times too high for five of nine films with much La or Zr, and only 0.4 to 0.6 of the four highest measured constants, those of Nb₂O₅, SrTa₂O₆, LaLuO₃ and a bismuth borate.", "electronic_dielectric_constant": 3.32, "static_dielectric_constant": 7.54, "mean_born_charges_e": {"Al": 2.76, "N": -2.25, "O": -1.92, "Si": 3.21}}, "run_times": ["r²SCAN+rVV10 relaxation, perturbation theory with a field and Allen–Feldman sums in our DFT code (99 atoms): 335 s on 16 vCPUs (AMD EPYC)."]}